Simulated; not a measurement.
{"formula": "SrIn2As2", "space_group": "P6_3/mmc", "property": "electronic permittivity and Born charges", "method": {"name": "HSE06 perturbation theory, with the ions held, on the structure from r²SCAN+rVV10", "program": "dft", "known_error": "In our tests of HSE06 on 19 crystals without moments, the electronic permittivity was typically 2% from the measured one, and at worst 35% too low."}, "notes": ["The structure's stability wasn't tested in HSE06."], "caution": "Some of these results are doubtful; see the notes after them.", "structure": {"cell": {"a": 4.229, "c": 18.13}, "sites": [["Sr", "2a", 0, 0, 0], ["In", "4f", "1/3", "2/3", 0.1733], ["As", "4f", "1/3", "2/3", 0.6087]], "relaxed_in": "r²SCAN+rVV10", "starting_structure": "a calculated one from the Materials Project"}, "values": {"electronic_permittivity": null, "refractive_index": null, "principal_refractive_indices": null, "birefringence": null, "reflectance_below_the_gap": null, "electronic_polarisability_Å3_per_formula_unit": null, "electronic_permittivity_tensor": null, "born_charges_e": null}, "ground_state": {"method": "r²SCAN+rVV10", "program": "dft", "energy_above_hull_meV_per_atom": 0, "magnetic_order": "none"}, "notes_on_the_results": {"notes": ["The numbers that follow are only as calculated, and are too unsure to count as results. The response to a field didn't converge with the k-points of our usual mesh, and no finer one was run. The DFT code puts the error of ε∞ at 11. In HSE06 the least direct gap is under our limit of 0.3 eV, below which the response to a field may not be converged.", "Electronic permittivity ε∞, with the ions held: 10.85 in the plane of a and b and 11.66 along c, with a mean of 11.12. Well below the gap and above the vibrations, the mean gives a refractive index of 3.334, and the birefringence is 0.122, with the higher index for a field along c.", "Born charges in e, as means over directions: Sr +2.69 (principal values +2.17, +2.17 and +3.74), In +2.01 (principal values +1.38, +2.32 and +2.32), As −3.35.", "Where the gap without exact exchange is narrow or closed, as it is here, HSE06's electronic permittivity can be far off.", "The remaining notes are on the crystal's structure and ground state.", "Learned potentials relaxed some other structures of this formula and put them higher, and DFT didn't calculate them, so one may still be lower.", "In r²SCAN+rVV10, a gap as narrow as this crystal's is often half the real one, or less."]}, "run_times": {"this_property": ["HSE06 single point (10 atoms, 50 k-points): 16 s on 16 vCPUs (AMD EPYC).", "HSE06 DFPT permittivity and Born charges with their ground state (10 atoms, 50 k-points, 784-point k-mesh for the field's response in a reduced basis, 9-point k-mesh for the exact exchange in that response): 17 min on 32 vCPUs (AMD EPYC).", "Together these used 9.2 vCPU-hours."]}}